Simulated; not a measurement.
{"formula": "K3U3GeS8", "space_group": "R-3m", "property": "electric field gradients and quadrupole couplings", "method": {"name": "r²SCAN+rVV10", "program": "dft", "known_error": "In our tests on 74 crystals, none a known magnet or with a U, 83 quadrupole couplings lay typically 10% from the measured ones, but small ones can be far off, and in four salts with nearly degenerate d orbitals Fe's Mössbauer splittings were mostly 1.6 to 3 times too large."}, "notes": ["The gradients are for atoms at rest. Vzz is the tensor's principal value of largest size. A coupling is the size of eQVzz/h, for the isotope's tabulated quadrupole moment Q (Stone, IAEA, INDC(NDS)-0833, 2021). A site's number counts its element's sites in the structure's order.", "Spin–orbit coupling is left out, which can move the gradients at and beside U. In our tests it moved some heavy elements' by next to nothing, and Bi's in Bi₂Se₃ by over half.", "The gradients are those of the magnetic state, whose order, uneven filling of the orbitals or slight distortion can give a site a gradient or an asymmetry that the structure's symmetry forbids. Where it makes a site's atoms differ, the largest is given. An NQR line leaves out the hyperfine field of that order, which would split it.", "The remaining notes are on the crystal's structure and ground state.", "A partly filled 5f shell has several states in r²SCAN, and a calculation can end in one that is up to 0.1 eV per atom above the lowest, with another gap and another ranking of the magnetic orders.", "The ground state's moments on uranium are the spins alone, without the orbital moments that spin–orbit coupling brings. The real moments on uranium, and their order, may be quite different, or they may vanish.", "r²SCAN puts the filled 5f levels of uranium too high and the empty ones too low, which can close a gap, and then makes its magnetic order unreliable.", "r²SCAN+rVV10 can give a metal moments that are too large, or that the real one lacks, and can choose the wrong order."], "caution": "Some of these results are doubtful; see the notes after them.", "values": {"sites": {"K": {"Vzz_1e21_V_per_m2": -1.63, "asymmetry": 0.51, "Vzz_axis": "along c", "isotope": "39K", "quadrupole_coupling_size_MHz": 2.38, "highest_NQR_line_MHz": 1.24}, "U": {"Vzz_1e21_V_per_m2": null}, "Ge": {"Vzz_1e21_V_per_m2": -1.92, "asymmetry": 0.0, "isotope": "73Ge", "quadrupole_coupling_size_MHz": 9.1, "highest_NQR_line_MHz": 1.52}, "S1": {"Vzz_1e21_V_per_m2": 0.03}, "S2": {"Vzz_1e21_V_per_m2": 3.91, "asymmetry": 0.0, "isotope": "33S", "quadrupole_coupling_size_MHz": 6.56, "highest_NQR_line_MHz": 3.28}}}, "structure": {"cell": {"a": 8.087, "c": 21.753}, "sites": [["K", "9d", 0.5, 0, 0.5], ["U", "9e", 0.5, 0, 0], ["Ge", "3a", 0, 0, 0], ["S", "6c", 0, 0, 0.2646], ["S", "18h", 0.1657, 0.8343, 0.6014]], "relaxed_in": "r²SCAN+rVV10", "starting_structure": "a calculated one from the Alexandria database"}, "ground_state": {"method": "r²SCAN+rVV10", "program": "dft", "energy_above_hull_meV_per_atom": 57, "magnetic_order": "ferromagnetic", "kind_of_order_is_decided_in_this_method": false}, "notes_on_the_results": {"notes": ["In 10²¹ V/m², Vzz comes out as +15.2 (asymmetry 0.11) at U. That isn't given as a value, since the f shell may be partly filled, and this calculation can't be relied on for which of its orbitals are filled.", "At Ge, S1 and S2, a coarser mesh of k-points may change the gradient by up to a quarter, or by 0.04 × 10²¹ V/m² where it is small.", "At S1 the asymmetry comes out as 0.00, and 33S's coupling and highest NQR line as 0.046 and 0.023 MHz. Only Vzz is given as a value, and it shows only that the gradient is near zero, since in a metal so small a one may be mostly the k-mesh's noise.", "The remaining notes are on the crystal's structure and ground state.", "The magnetic order is undecided, since the lowest states are too close to rank with confidence."]}, "run_times": {"this_property": ["r²SCAN+rVV10 single point with electric field gradients, 2 runs (15 atoms, spin-polarised): 1.9 min (6×6×6 k-mesh) and 2.7 min (448 k-points) on 16 vCPUs (Intel Xeon)."]}}